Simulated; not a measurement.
{"formula": "Pd12PtZn3", "space_group": "P4/mmm", "property": "optical response and colour of a metal", "method": {"name": "r²SCAN", "program": "dft", "known_error": "In our tests on 21 metals, its reflectance near 633 nm missed the measured one by 4 percentage points in the median, but by 19 to 28 in copper, TiN and AuAl₂, and in an earlier test by 38 in VN."}, "notes": ["The spectrum is that of independent particles, without local fields or spin–orbit coupling. The free electrons' damping isn't calculated, but taken as 0.1 eV. The transitions between bands are smeared by 0.1 eV, and their lifetimes, which would smooth peaks and dips, are left out.", "A reflectance is a flat surface's at normal incidence, and the colour is that of its mirror reflection in daylight. They and ε are means over polarisations. The film is free-standing and has that mean ε, and the sunlight is AM1.5G. The sphere is far smaller than the wavelength, and a value for a range is a mean over photon energy.", "The lowest plasmon is taken as the first energy at which ε₁ rises through zero with an ε₂ under 2, or under 5 if that zero is sharp."], "structure": {"cell": {"a": 3.87, "c": 15.625}, "sites": [["Pd", "1a", 0, 0, 0], ["Pd", "1b", 0, 0, 0.5], ["Pd", "2g", 0, 0, 0.2518], ["Pd", "4i", 0, 0.5, 0.1287], ["Pd", "4i", 0, 0.5, 0.3758], ["Pt", "1c", 0.5, 0.5, 0], ["Zn", "1d", 0.5, 0.5, 0.5], ["Zn", "2h", 0.5, 0.5, 0.252]], "relaxed_in": "r²SCAN", "starting_structure": "a calculated one from the Alexandria database"}, "values": {"unscreened_plasma_energy_of_free_electrons_eV": 4.72, "least_unscreened_plasma_energy_over_polarisations_eV": 4.12, "polarisation_of_plasmon_and_onset": "across c", "lowest_plasmon_eV": null, "interband_onset_eV": null, "reflectance_percent": {"450 nm": 62, "550 nm": 63, "633 nm": 70, "650 nm": 71}, "permittivity_at_633_nm": {"ε1": -14, "ε2": 17}, "interband_ε2": {"0.5 eV": 93, "0.75 eV": 70, "1 eV": 51, "1.25 eV": 33, "1.5 eV": 25, "2 eV": 16, "3 eV": 10, "5 eV": 5.3}, "plasmonic_quality_−ε1/ε2_at_633_nm": 0.79, "colour_CIELAB": {"L*": 84, "a*": 4, "b*": 2, "C*": 5}, "sunlight_absorbed_by_an_opaque_piece_percent": 28, "daylight_through_a_10_nm_film_percent": 26, "width_of_hyperbolic_range_eV": 0.0, "absorption_of_a_small_sphere_in_water_um2_per_um3": {"400 to 700 nm": 17, "700 to 1350 nm": 3.3}, "mean_interband_ε2_from_800_to_2500_nm": 51}, "ground_state": {"method": "r²SCAN", "program": "dft", "energy_above_hull_meV_per_atom": 31, "magnetic_order": "none"}, "notes_on_the_results": {"notes": ["The free electrons' plasma energy is 4.72 eV (5.0 across c and 4.1 along c). The plasmon is given for light polarised across c, where the crystal conducts best. That polarisation's ε₁ first rises through zero at 7.31 eV, but with an ε₂ of 2.7 that is too damped to count as a plasmon. With such a loss a zero counts only if its width is under a fifth of its energy, and this one's width is 5.61 eV. That polarisation has no plasmon up to 24 eV.", "For light polarised across c, the ε₂ of the transitions between bands is already over 1 at 0.3 eV, the lowest energy that is looked at, so no onset is given.", "At 633 nm, depending on the polarisation, it reflects 71% across c and 67% along c, a contrast of 4 points.", "The absorption of a small sphere of it in water has no strong, clear peak between 0.5 and 5 eV, but rises to 93 μm² per μm³ by 5 eV. The sphere's plasmon needs ε₁ near −3.5 and a small ε₂.", "From 7.31 eV to 7.43 eV, ε₁ is negative for one polarisation and positive for another. But to count as hyperbolic it has to be larger in size than ε₂ in both, and no such range is 0.05 eV wide. Within that stretch it comes nearest at 7.37 eV, where ε is 0.06 + 2.6i across c and −0.05 + 2.7i along c."]}, "run_times": {"this_property": ["r²SCAN single point with independent-particle optics (16 atoms, 256 k-points, 128-point k-mesh for the optics, 275 bands, k·p interpolation between the k-points): 8.3 min on 4 vCPUs (Intel Xeon)."]}}